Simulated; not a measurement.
{"formula": "Sr2PtAuN", "space_group": "P4/mmm", "property": "Mössbauer parameters", "of": {"nucleus": "197Au"}, "method": {"name": "r²SCAN", "program": "dft", "known_error": "Those of linear gold(I) were 11 to 38% too small, and those of square-planar gold(III) up to 1.9 mm/s off, most of all where the measured one is near zero."}, "notes": ["Spin–orbit coupling is left out, which can move the gradients at and beside Pt and Au. In our tests it moved some heavy elements' by next to nothing, and Bi's in Bi₂Se₃ by over half.", "The line was fitted to shifts from −1.47 to +2.45 mm/s, so one outside that range may be further off."], "structure": {"cell": {"a": 5.383, "c": 3.843}, "sites": [["Sr", "2e", 0, 0.5, 0.5], ["Pt", "1a", 0, 0, 0], ["Au", "1c", 0.5, 0.5, 0], ["N", "1b", 0, 0, 0.5]], "relaxed_in": "r²SCAN", "starting_structure": "a calculated one from the Alexandria database"}, "values": {"sites": {"Au": {"isomer_shift_mm_per_s": null, "quadrupole_splitting_mm_per_s": -1.06, "Vzz_1e21_V_per_m2": -9.97, "asymmetry": 0, "Vzz_axis": "along c"}}}, "ground_state": {"method": "r²SCAN", "program": "dft", "energy_above_hull_meV_per_atom": 33, "magnetic_order": "none"}, "notes_on_the_results": {"notes": ["The parameters are for atoms at rest. Velocities are for the γ ray of 77.3 keV. The splitting has the sign of eQVzz, for the ground level's tabulated quadrupole moment Q of +547 mb (Stone, IAEA, INDC(NDS)-0833, 2021).", "At Au the isomer shift comes out as +7.28 mm/s.", "At Au, a coarser mesh of k-points changes the quadrupole splitting by 0.05 mm/s.", "By Löwdin's projections in the DFT code, Au's d orbitals hold 9.73 electrons, and dxy + dx²−y² − (dxz + dyz)/2 − dz² is +0.01, with z along the axis of Vzz. These counts move charge from anions to cations, so they compare only between sites with like neighbours, and to about 0.03 electron. A positive imbalance makes Vzz more positive, but uneven p orbitals, which aren't counted, often outweigh it.", "The isomer shift is against a source in Pt, from the density at the nucleus by a straight line that is fitted to the measured shifts of 12 sites. It misses those by nearly a fifth of their range, so the shift isn't given as a value."]}, "run_times": {"this_property": ["r²SCAN single point with electric field gradients (5 atoms, 3,388 k-points): 62 s on 4 vCPUs (Intel Xeon).", "r²SCAN single point with electric field gradients on a coarser k-mesh as a check (5 atoms, 1,584 k-points): 35 s on 4 vCPUs (Intel Xeon).", "r²SCAN single point (5 atoms, 784 k-points): 13 s on 4 vCPUs (AMD EPYC).", "Together these used 7.3 vCPU-minutes."]}}